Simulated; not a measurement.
{"formula": "MgSc2S4", "space_group": "Fd-3m", "property": "phonon spectrum", "method": {"name": "harmonic phonons by finite displacements in r²SCAN", "program": "The DFT code for the forces and phonopy 4.13 for the interpolation, with our own scripts for the force constants and sums", "known_error": "In our tests of r²SCAN on insulators without moments, the highest optical frequency at Γ, without any longitudinal shift, was typically 1.3% from the measured one (91 crystals) and the entropy at 298 K 1.2% (62), with nine in ten within about 6 and 4%, but one soft polar mode was 30% too low."}, "notes": ["The force constants are from frozen waves at 6 distinct wavevectors, on a superlattice that is at least 21 Å across.", "The LO–TO splitting is from Born charges and ε∞ found by perturbation theory with r²SCAN.", "The optical frequencies at Γ are without the shift of the longitudinal modes.", "The sums over the modes are given whether or not the crystal survives to each temperature, and leave out anharmonicity and thermal expansion.", "An instability between the calculated wavevectors could be missed, as could a weak one to a uniform strain.", "The Debye temperature is that of a Debye spectrum with the same mean frequency, and can lie far from the usual one, which rests on the sound waves.", "The dispersion's lines are in the reciprocal axes of the conventional cell, and run from Γ up to the wave that doubles the primitive cell. A point with * is interpolated, which is least sure for the lowest branches, and can make a real mode imaginary. At ζ = 0 the longitudinal modes have their shift for that direction.", "The remaining notes are on the crystal's structure and ground state.", "The gap in r²SCAN is typically 20 to 30% too narrow, by our tests."], "structure": {"origin_choice": 2, "cell": {"a": 10.663}, "sites": [["Mg", "8a", 0.125, 0.125, 0.125], ["Sc", "16d", 0.5, 0.5, 0.5], ["S", "32e", 0.2577, 0.2577, 0.2577]], "relaxed_in": "r²SCAN", "starting_structure": "a measured one from the Crystallography Open Database"}, "values": {"has_imaginary_modes": false, "highest_frequency_cm-1": 415, "optical_frequencies_at_gamma_cm-1": [97, 97, 97, 135, 135, 135, 151, 151, 188, 188, 188, 202, 202, 202, 211, 211, 230, 230, 230, 237, 237, 237, 265, 265, 276, 276, 276, 288, 309, 309, 309, 345, 345, 345, 349, 349, 349, 358, 363], "highest_longitudinal_frequency_at_gamma_cm-1": 415, "frequencies_at_zone_boundary_cm-1": {"L": [63, 63, 90, 97, 97, 132, 132, 146, 146, 151, 168, 174, 204, 204, 208, 211, 216, 216, 218, 218, 231, 232, 232, 251, 251, 257, 257, 276, 279, 279, 293, 293, 293, 320, 336, 336, 339, 339, 347, 358, 394, 398], "X": [81, 81, 98, 98, 128, 128, 143, 143, 145, 145, 184, 184, 189, 189, 208, 208, 221, 221, 221, 221, 232, 232, 248, 248, 249, 249, 253, 253, 265, 265, 314, 314, 323, 323, 334, 334, 338, 338, 348, 348, 382, 382]}, "dispersion_cm-1": {"(ζ, 0, 0)": {"ζ = 0": [0, 0, 0, 97, 97, 97, 135, 135, 136, 151, 151, 188, 188, 188, 202, 202, 202, 211, 211, 230, 230, 237, 237, 237, 265, 265, 276, 276, 276, 286, 288, 309, 309, 322, 345, 345, 345, 349, 349, 358, 363, 415], "ζ = 1/2": [56, 56, 92, 98, 98, 108, 136, 143, 143, 144, 151, 182, 182, 204, 210, 210, 210, 210, 217, 233, 233, 243, 251, 251, 252, 260, 260, 261, 262, 268, 293, 314, 314, 315, 340, 340, 343, 343, 354, 360, 367, 403], "ζ = 1": [81, 81, 98, 98, 128, 128, 143, 143, 145, 145, 184, 184, 189, 189, 208, 208, 221, 221, 221, 221, 232, 232, 248, 248, 249, 249, 253, 253, 265, 265, 314, 314, 323, 323, 334, 334, 338, 338, 348, 348, 382, 382]}, "(ζ, ζ, 0)": {"ζ = 0": [0, 0, 0, 97, 97, 97, 135, 135, 136, 151, 151, 188, 188, 188, 202, 202, 202, 211, 211, 230, 230, 237, 237, 237, 265, 265, 276, 276, 276, 286, 288, 309, 309, 322, 345, 345, 345, 349, 349, 358, 363, 415], "ζ = 1/2": [59, 80, 98, 99, 102, 125, 130, 139, 140, 151, 159, 183, 203, 208, 208, 209, 212, 214, 217, 228, 232, 236, 239, 245, 252, 256, 256, 263, 279, 284, 287, 294, 306, 319, 336, 338, 339, 340, 353, 366, 376, 400], "ζ = 1": [81, 81, 98, 98, 128, 128, 143, 143, 145, 145, 184, 184, 189, 189, 208, 208, 221, 221, 221, 221, 232, 232, 248, 248, 249, 249, 253, 253, 265, 265, 314, 314, 323, 323, 334, 334, 338, 338, 348, 348, 382, 382]}, "(ζ, ζ, ζ)": {"ζ = 0": [0, 0, 0, 97, 97, 97, 135, 135, 136, 151, 151, 188, 188, 188, 202, 202, 202, 211, 211, 230, 230, 237, 237, 237, 265, 265, 276, 276, 276, 286, 288, 309, 309, 322, 345, 345, 345, 349, 349, 358, 363, 415], "ζ = 1/4*": [40, 40, 91, 94, 102, 102, 138, 138, 141, 141, 151, 182, 199, 199, 206, 206, 206, 212, 212, 233, 233, 234, 247, 250, 250, 261, 261, 270, 270, 282, 293, 305, 305, 318, 342, 342, 342, 342, 353, 355, 373, 410], "ζ = 1/2": [63, 63, 90, 97, 97, 132, 132, 146, 146, 151, 168, 174, 204, 204, 208, 211, 216, 216, 218, 218, 231, 232, 232, 251, 251, 257, 257, 276, 279, 279, 293, 293, 293, 320, 336, 336, 339, 339, 347, 358, 394, 398]}}, "density_of_states": {"bin_width_cm-1": 25, "percent_of_modes": [0, 1, 2, 6, 4, 9, 4, 4, 17, 11, 12, 5, 6, 11, 4, 3, 1]}, "mean_frequency_cm-1": 232, "mean_frequency_by_element_cm-1": {"Mg": 248, "Sc": 210, "S": 240}, "debye_temperature_of_the_mean_frequency_K": 446, "widest_gap_cm-1": 11, "branch_groups": [{"branches": 34, "range_cm-1": [0, 323], "kinetic_energy_percent": {"S": 56, "Sc": 32, "Mg": 12}}, {"branches": 8, "range_cm-1": [334, 415], "kinetic_energy_percent": {"S": 63, "Mg": 22, "Sc": 14}}], "zero_point_energy_meV_per_atom": 43.2, "vibrational_free_energy_meV_per_atom": {"50 K": 43, "100 K": 41, "200 K": 29, "298 K": 6, "600 K": -102, "1000 K": -305}, "vibrational_entropy_J_per_K_mol_atoms": {"50 K": 1.5, "100 K": 6.4, "200 K": 17.3, "298 K": 25.7, "600 K": 42.1, "1000 K": 54.6}, "isochoric_heat_capacity_J_per_K_mol_atoms": {"50 K": 3.6, "100 K": 11.3, "200 K": 19.6, "298 K": 22.2, "600 K": 24.2, "1000 K": 24.7}, "isochoric_specific_heat_at_298_K_J_per_g_K": 0.642, "mean_on_site_force_constant_N_per_m": {"Mg": 99, "Sc": 138, "S": 121}, "rms_displacement_along_one_axis_at_298_K_Å": {"Mg": 0.099, "Sc": 0.094, "S": 0.092}, "rms_displacement_along_one_axis_at_0_K_Å": {"Mg": 0.058, "Sc": 0.048, "S": 0.051}}, "ground_state": {"method": "r²SCAN", "program": "dft", "energy_above_hull_meV_per_atom": 0, "magnetic_order": "none"}, "notes_on_the_results": {"notes": ["The zone's boundary is listed only where a wave doubles the cell. The softest mode there has 52% of its kinetic energy on S and 44% on Sc, and moves the atoms mostly across the wavevector."]}, "run_times": {"this_property": ["r²SCAN single point, 5 runs (14 atoms, 4×4×4 k-mesh): 10 to 31 s each on 4 vCPUs (AMD EPYC), summing to 2.1 min.", "r²SCAN single point, 24 runs: from 14 s (28 atoms, 32 k-points) to 50 s (56 atoms, 16 k-points) on 16 vCPUs, summing to 12 min.", "r²SCAN DFPT permittivity and Born charges with their ground state (14 atoms, 4×4×4 k-mesh, further k-points of its own for the field's response): 14 s on 16 vCPUs (AMD EPYC).", "phonopy, phonon spectrum and thermal properties from given force constants (14 atoms): 3 s on 4 vCPUs (AMD EPYC).", "phonopy, phonon density of states from given force constants (14 atoms): 3 s on 4 vCPUs (AMD EPYC).", "phonopy, phonon dispersion from given force constants (14 atoms): 2 s on 4 vCPUs (AMD EPYC).", "Together these used 3.3 vCPU-hours."]}}